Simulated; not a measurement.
{"formula": "Cu2MnSnTe3S", "space_group": "Cm", "property": "lattice thermal conductivity", "of": {"temperature_K": 300}, "method": {"name": "the phonons' Boltzmann equation with three-phonon, four-phonon and isotope scattering but none by spins, and wave-like tunnelling between branches, on forces from r²SCAN+rVV10", "program": "The DFT code, phono3py 4.13 and FourPhonon 1.3, with our own scripts for the force constants", "known_error": "In our test of r²SCAN near 300 K on 44 crystals that are bonded in three dimensions, it lay typically 13% above single crystals' measured values and 50% above polycrystals', and one in ten was off by a factor of 2. None of those was a metal or a magnet, or held hydrogen."}, "notes": ["Te and S are ordered here on sites with like surroundings, over which a real sample may mix them at random. The conductivity is the ordered model's. Scattering by disorder is left out, so the disordered alloy's may be several times lower, above all where it mixes unlike masses.", "The conductivity is a mean over directions, for the perfect lattice as it is at 0 K, whether or not that survives to this temperature.", "The strongest bonds set the cubic forces' share, which says little of a loosely held atom.", "The carriers' medians are weighted by the heat that each mode carries, and that of the free path needn't be the product of the other two. These medians follow whichever modes still carry the heat, so more scattering can raise them.", "Branches are counted from the lowest at each wavevector.", "The phonons' mesh has 1,458 wavevectors, and a listed mode's share of the heat is that of all its equivalent wavevectors together. The modes nearest Γ also stand for the longer waves that the mesh misses, so their shares, and those of the lowest frequencies, depend on the mesh. The four-phonon rates are sampled at random, so the lifetime and share of a mode that is scattered mostly that way can be far off.", "Tunnelling between branches is in the conductivity, and is left out of the shares of the heat and of the medians.", "The grains' walls are taken to scatter every phonon. The values by axis within one grain include tunnelling.", "An element's sites are numbered in the order in which the structure lists them.", "The heat capacity and the diffusivity too are the vibrations' alone.", "Wavevectors q are in the reciprocal axes of the conventional cell.", "The values leave out spin–orbit coupling.", "The remaining notes are on the crystal's structure and ground state.", "Without a U, the gap in r²SCAN+rVV10 of a compound with moments on an open d shell can be several times too narrow.", "r²SCAN+rVV10 can choose the wrong magnetic order, or give one to a crystal that really has none."], "caution": "Some of these results are doubtful; see the notes after them.", "values": {"conductivity_W_per_m_K": 4.9, "conductivity_by_axis_W_per_m_K": {"a": 5.4, "b": 4.8, "c": 4.8}, "principal_conductivities_W_per_m_K": [4.4, 4.8, 5.4], "isotopically_pure_conductivity_W_per_m_K": 4.9, "conductivity_in_100_nm_grains_W_per_m_K": 2.5, "conductivity_by_axis_within_one_100_nm_grain_W_per_m_K": {"a": 2.9, "b": 2.5, "c": 2.4}, "frequency_below_which_heat_is_carried_in_100_nm_grains_cm-1": {"50%": 40, "90%": 76}, "percent_of_heat_by_the_lowest_three_branches_in_100_nm_grains": 68, "lattice_thermal_diffusivity_mm2_per_s": 3.2, "isochoric_heat_capacity_MJ_per_m3_K": 1.5, "heat_carriers": {"median_free_path_nm": 93, "median_speed_km_per_s": 1.8, "median_lifetime_ps": 47, "percent_of_heat_capacity_that_carries_half_the_heat": 0.81}, "frequency_below_which_heat_is_carried_cm-1": {"50%": 30, "90%": 63}, "percent_of_heat_by_frequency_cm-1": {"0 to 10": 8, "10 to 20": 18, "20 to 30": 26, "30 to 40": 19, "40 to 50": 13, "50 to 60": 6, "60 to 70": 5, "70 to 80": 2, "80 to 90": 2, "over 90": 3}, "percent_of_heat_by_branch": {"1": 29, "2": 30, "3": 23, "4": 2, "5": 3, "6": 3, "7 to 24": 10}, "modes_that_carry_the_most_heat": [{"branch": 3, "at": "q = (1/9, 0, −1/9)", "equivalent_wavevectors": 2, "frequency_cm-1": 22, "speed_km_per_s": 4.0, "lifetime_ps": 140, "percent_of_heat": 2.4}, {"branch": 3, "at": "q = (0, 0, 1/9)", "equivalent_wavevectors": 2, "frequency_cm-1": 23, "speed_km_per_s": 3.6, "lifetime_ps": 150, "percent_of_heat": 2.1}, {"branch": 3, "at": "q = (1/9, 0, 0)", "equivalent_wavevectors": 2, "frequency_cm-1": 22, "speed_km_per_s": 3.9, "lifetime_ps": 110, "percent_of_heat": 1.9}, {"branch": 2, "at": "q = (0, 1/9, 0)", "equivalent_wavevectors": 2, "frequency_cm-1": 9, "speed_km_per_s": 2.1, "lifetime_ps": 440, "percent_of_heat": 1.8}, {"branch": 3, "at": "q = (0, 1/9, 0)", "equivalent_wavevectors": 2, "frequency_cm-1": 17, "speed_km_per_s": 3.9, "lifetime_ps": 130, "percent_of_heat": 1.8}, {"branch": 1, "at": "q = (1/9, 1/9, −1/9)", "equivalent_wavevectors": 4, "frequency_cm-1": 11, "speed_km_per_s": 2.1, "lifetime_ps": 220, "percent_of_heat": 1.7}, {"branch": 3, "at": "q = (1/9, 1/9, 0)", "equivalent_wavevectors": 4, "frequency_cm-1": 26, "speed_km_per_s": 3.6, "lifetime_ps": 72, "percent_of_heat": 1.7}, {"branch": 3, "at": "q = (0, 1/9, 1/9)", "equivalent_wavevectors": 4, "frequency_cm-1": 30, "speed_km_per_s": 3.7, "lifetime_ps": 63, "percent_of_heat": 1.6}], "heat_capacity_weighted_anharmonic_linewidth_percent_of_frequency": 1.9, "cubic_forces_at_classical_thermal_displacements_percent_of_harmonic": 24, "four_phonon_percent_of_heat_carrying_phonons_scattering": 17, "tunnelling_percent_of_conductivity": 1}, "structure": {"cell": {"a": 8.443, "b": 8.444, "c": 7.249, "beta": 125.16}, "sites": [["Cu", "4b", 0, 0.2249, 0], ["Mn", "2a", 0.4517, 0, 0.4487], ["Sn", "2a", 0.0016, 0, 0.4728], ["Te", "2a", 0.5978, 0, 0.1971], ["Te", "4b", 0.1274, 0.261, 0.7554], ["S", "2a", 0.1046, 0, 0.2105]], "relaxed_in": "r²SCAN+rVV10", "starting_structure": "a calculated one from the Open Quantum Materials Database"}, "ground_state": {"method": "r²SCAN+rVV10", "program": "dft", "energy_above_hull_meV_per_atom": 84, "magnetic_order": "antiferromagnetic"}, "notes_on_the_results": {"notes": ["The force constants were fitted to the forces in 86 randomly displaced supercells, without the long-range forces of Born charges, which couldn't be calculated.", "The direction of the lowest principal value lies 4° from the normal to a and b.", "The forces are those of the antiferromagnetic state that was calculated, at 0 K. Its spins then have less symmetry than the crystal, so the fit averages the force constants over their domains, and misses the harmonic forces by 0.9%. Heat that the spins carry is left out, and so is their scattering of phonons. That scattering would lower the lattice's part, above all where the spins are disordered. In our test at 300 K, MnF₂, MnO and MnTe, and NiO and Fe₂O₃ with a U, came out at 0.7 to 1.4 times their measured conductivities, but Cr₂O₃ at 3.4 times.", "The conductivity would be 22% higher without four-phonon scattering, and 1% lower in the relaxation-time approximation.", "Our own correction for the longest sound waves, which phono3py's mesh samples poorly, gives 12% of the conductivity.", "By the fitted force constants, the lowest optical mode at Γ is 51 cm⁻¹, moving the atoms mostly along a, with 47% of its kinetic energy on Te (26% on Te2 and 21% on Te1), 21% on Cu, 19% on Sn and 10% on Mn; and the lowest mode of the waves that double the cell, at q = (1, 0, 1/2), is 34 cm⁻¹, moving the atoms mostly along a, with 62% of its kinetic energy on Te (61% on Te2) and 37% on Cu. Under 40 cm⁻¹ the fit can be off by tens of cm⁻¹, and can hide a weak instability. A mode can be low because its atoms are heavy, so these shares needn't show which atom is held most loosely.", "A separate calculation of its harmonic spectrum, by frozen waves, found no imaginary mode at its own wavevectors."]}, "run_times": {"this_property": ["Drawing of randomly displaced supercells: 2 s on 4 vCPUs (AMD EPYC).", "r²SCAN+rVV10 single point, 90 runs (spin-polarised): from 47 s (48 atoms, 3×3×3 k-mesh) to 9.1 min (80 atoms, 18 k-points) on 16 vCPUs, summing to 4.3 h.", "PBEsol+U single point, 4 runs (16 atoms, spin-polarised): from 24 s (18 k-points, light settings) to 56 s (24 k-points) on 4 vCPUs (Intel Xeon), summing to 2.4 min.", "PBEsol+U single point, 2 runs (16 atoms, spin-polarised): 63 s (105 k-points) and 72 s (128 k-points) on 16 vCPUs (Intel Xeon).", "PBEsol+U search for the lowest filling of the orbitals, 2 runs (16 atoms, 8 k-points, spin-polarised, light settings): 36 to 44 s each on 4 vCPUs (Intel Xeon).", "PBEsol+U relaxation (16 atoms, 60 k-points, spin-polarised, 6 steps): 63 s on 16 vCPUs (Intel Xeon).", "PBEsol+U single point with band energies, 3 runs (16 atoms, 105 k-points, spin-polarised): from 31 s (bands at 29 k-points) to 50 s (bands at 176 k-points) on 16 vCPUs, summing to 1.9 min.", "phono3py and FourPhonon, phonon Boltzmann transport with three-phonon scattering and randomly sampled four-phonon processes, after a fit of force constants to given forces (8 atoms, 1,458 three-phonon q-points): 6.3 min on 16 vCPUs (AMD EPYC).", "Together these used 73 vCPU-hours."]}}